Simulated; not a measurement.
{"material": "amorphous SiO₂/largely crystalline HfO₂ with an oxide layer of B", "family": "dipole layers between amorphous silica and largely crystalline hafnia", "design": {"dopant": "B", "codopant": null, "share": 50}, "added_cations_1e14_per_cm2": {"B": 7.26}, "method": "Learned potentials made this structure. NEP89 quenched the two films, and PET-MAD relaxed them, and then, with every mass set to 25 u, melted the middle of the stack at 5000 K, held it at 3200 K for 4.5 ps, cooled it to 1400 K in 9 ps and then to 100 K, and relaxed it. r²SCAN at 500 eV (PAW, Γ point, dipole correction) then relaxed it for up to 12 steps, towards 0.12 eV/Å. Atoms tagged 0 stayed where the potentials put them, and those tagged 2 moved as one body. A threshold shift is the vacuum step of a blank, which is the same stack with a layer of HfO₂, less this stack's.", "check_against_measurements": "This method missed its check: for six elements, differences between mean shifts were 0.32 V off, where 0.25 was allowed and predicting no change gives 0.44. That supports a large change's direction, and not its size. The other quantities are unchecked. No measured shift was compared for B.", "limits": "There is no silicon channel, gate metal or fixed charge, and the layer was put at the interface by hand. The potentials have no explicit long-range electrostatics. PET-MAD's energies favour large dipoles more than r²SCAN's do, so it probably exaggerates differences between layers. The slab's free faces can set its gap.", "note": "This is one small glass. Its step scatters by about 0.8 V from glass to glass, so only the mean of many is a prediction. A state's shares are as the DFT code divides it among the atoms, and another division would give other shares.", "caution": "Some of these results are doubtful; see the notes after them.", "zero_of_the_shifts": "The blank only adds HfO₂ to HfO₂, which should shift nothing, yet its vacuum step lies 0.26 ± 0.05 V from that of the stack with no layer, for an unknown cause. So the zero of these shifts is unsure by about that much, and those from the blank were mostly more negative than the measured ones. This layer's mean shift is negative from the blank and positive from the stack with no layer, so the calculation doesn't show which way it moves a threshold.", "threshold_shift_of_all_cells_V": {"mean": -0.07, "standard_error": 0.08, "cells": 127, "mean_from_the_stack_with_no_layer": 0.189}, "r2SCAN": {"vacuum_step_hafnia_less_silica_eV": -1.681, "slab_gap_eV": 4.202, "highest_filled_state_shares": {"O": 0.93, "Si": 0.0, "Hf": 0.05, "B": 0.02}, "lowest_empty_state_shares": {"O": 0.4, "Si": 0.0, "Hf": 0.6, "B": 0.01}, "threshold_shift_V": 0.005, "largest_force_left_eV_per_angstrom": 0.115, "dopants": {"B": {"effective_coordination_number": 2.94, "oxygen_bond_angstrom": 1.374, "share_of_its_oxygens_on_Si": 0.11, "share_of_its_oxygens_on_Hf": 0.68}}, "Si_O_Si_bridges": 45, "oxygens_on_one_Si": 6, "O_O_bonds": 0}, "structure_from_the_learned_potentials": {"cell_angstrom": [10.5, 10.5, 29.0], "elements": "O O O O Si O O Si Si Si O O Si O O O O Si Si O O O O O Si Si O Si O O O O O Si Si Si O Si Si Si Si O O O O O O Si O O O O O O O O O O Si Si Si O O Si O O Si O O O Si O O O Hf O O Hf O O O Hf O O Hf O Hf Hf O O O O Hf Hf Hf O O O Hf Hf O O O O O O O Hf Hf Hf Hf O O Hf Hf O O O O Hf O O Hf Hf O Hf O Hf O O O Hf O O O O O O Hf O O O O O B O O O B B O B B B O B O O O O O O B O", "tags": "01001011111001110110111010011010100000000111001001101010000100000110111021211212122221222112111221122222221111111222111112112112121212122222121111111111111111111111", "positions_angstrom": [[6.782, 2.084, 7.578], [8.28, 8.96, 10.748], [2.41, 1.189, 8.375], [6.141, 0.869, 5.338], [1.16, 7.03, 12.015], [6.708, 7.78, 6.607], [4.725, 7.686, 11.826], [9.553, 0.992, 11.953], [10.049, 5.506, 9.869], [4.896, 7.783, 10.216], [0.025, 6.8, 13.152], [4.824, 8.987, 5.459], [7.979, 6.825, 7.025], [3.67, 0.689, 10.835], [4.39, 6.316, 9.806], [0.774, 6.319, 10.587], [10.348, 5.186, 8.26], [3.173, 10.42, 9.501], [7.993, 7.663, 9.838], [9.706, 1.882, 7.981], [0.547, 0.454, 12.27], [8.562, 9.155, 16.802], [8.732, 6.359, 10.437], [5.014, 4.557, 7.775], [5.251, 0.865, 11.271], [10.426, 5.354, 6.645], [1.465, 5.712, 6.193], [8.543, 3.838, 11.786], [1.954, 9.397, 9.484], [2.702, 5.34, 8.47], [9.69, 4.126, 10.643], [10.083, 3.88, 6.088], [9.108, 2.462, 12.442], [9.359, 0.531, 8.815], [7.016, 2.098, 5.965], [4.957, 0.007, 6.066], [5.346, 5.989, 5.517], [6.513, 0.741, 8.435], [1.21, 9.049, 8.098], [5.143, 7.518, 6.126], [9.977, 2.309, 6.434], [6.412, 7.65, 9.729], [8.529, 0.005, 12.724], [8.358, 4.901, 12.998], [9.336, 6.486, 6.149], [7.905, 10.429, 8.454], [4.329, 9.156, 9.567], [2.366, 6.455, 7.344], [0.948, 1.643, 6.099], [3.873, 1.766, 17.729], [6.046, 1.157, 9.895], [7.331, 5.355, 7.214], [7.503, 8.071, 13.036], [8.602, 1.874, 5.625], [4.455, 3.688, 10.097], [1.222, 7.476, 7.889], [6.362, 3.542, 5.565], [3.753, 7.246, 6.99], [2.174, 0.802, 6.779], [4.195, 6.359, 12.621], [5.979, 4.816, 6.495], [10.334, 9.829, 8.374], [5.356, 10.391, 7.664], [4.13, 4.898, 9.092], [1.809, 9.721, 6.751], [1.193, 8.661, 11.874], [5.46, 3.688, 11.402], [3.577, 0.885, 5.959], [9.399, 0.974, 10.347], [7.054, 3.762, 11.08], [7.521, 9.408, 12.14], [8.545, 7.534, 8.344], [7.633, 5.543, 21.835], [9.413, 2.103, 20.08], [2.382, 6.662, 22.132], [10.486, 4.791, 18.981], [2.411, 5.433, 16.55], [9.384, 1.411, 22.133], [5.769, 9.384, 19.532], [7.631, 8.07, 21.643], [8.109, 4.773, 18.974], [4.132, 4.079, 23.232], [4.123, 2.822, 21.649], [5.882, 8.035, 23.595], [2.381, 1.414, 22.133], [7.518, 7.342, 17.82], [5.884, 6.661, 22.127], [4.131, 9.328, 23.23], [2.384, 5.228, 23.662], [9.28, 6.65, 19.941], [0.45, 9.949, 17.976], [0.629, 8.069, 21.646], [7.482, 8.477, 19.613], [2.168, 0.406, 18.192], [4.141, 2.8, 19.532], [5.885, 5.227, 23.655], [0.63, 2.82, 21.651], [1.712, 9.721, 13.902], [3.993, 6.359, 15.977], [5.883, 1.412, 22.132], [9.383, 2.784, 23.603], [2.379, 8.036, 23.601], [5.882, 10.476, 23.658], [2.383, 10.478, 23.659], [4.131, 0.297, 21.84], [7.631, 2.819, 21.648], [5.69, 3.926, 18.857], [8.686, 6.669, 13.738], [7.544, 2.683, 19.434], [0.695, 2.889, 19.506], [4.074, 8.325, 19.447], [6.042, 10.123, 11.965], [8.001, 1.108, 15.448], [0.632, 9.324, 23.23], [7.633, 9.324, 23.228], [9.383, 10.474, 23.66], [2.501, 6.873, 19.957], [2.377, 1.595, 19.95], [6.002, 6.823, 20.015], [9.361, 0.479, 16.829], [9.172, 9.395, 19.777], [7.633, 0.294, 21.841], [1.813, 5.777, 18.388], [6.256, 5.767, 18.337], [9.381, 8.033, 23.598], [0.457, 8.553, 19.478], [2.331, 9.468, 19.697], [7.634, 4.077, 23.228], [5.854, 1.702, 20.04], [9.381, 5.227, 23.657], [5.894, 5.302, 16.309], [0.633, 4.076, 23.235], [2.524, 4.055, 19.31], [5.881, 2.787, 23.6], [3.693, 9.456, 17.652], [0.633, 0.293, 21.84], [0.634, 5.542, 21.842], [2.381, 2.786, 23.605], [9.384, 6.66, 22.128], [4.124, 8.072, 21.646], [8.097, 1.633, 17.948], [4.131, 5.545, 21.84], [2.573, 6.358, 12.447], [4.609, 6.431, 14.148], [3.214, 9.28, 16.385], [4.621, 3.357, 16.162], [0.212, 0.448, 15.324], [0.747, 1.922, 17.828], [4.718, 2.068, 16.67], [9.284, 5.444, 19.286], [0.598, 7.258, 18.032], [1.124, 9.772, 12.669], [1.373, 10.388, 15.038], [6.94, 1.821, 15.771], [6.954, 3.238, 15.68], [8.255, 7.853, 16.698], [4.933, 4.955, 12.226], [8.519, 7.003, 15.68], [5.725, 1.261, 16.253], [2.414, 10.397, 16.028], [3.327, 8.186, 15.673], [4.444, 6.802, 17.978], [5.855, 3.957, 15.982], [5.263, 2.235, 12.141]]}, "structure_after_r2SCAN": {"cell_angstrom": [10.5, 10.5, 29.0], "elements": "O O O O Si O O Si Si Si O O Si O O O O Si Si O O O O O Si Si O Si O O O O O Si Si Si O Si Si Si Si O O O O O O Si O O O O O O O O O O Si Si Si O O Si O O Si O O O Si O O O Hf O O Hf O O O Hf O O Hf O Hf Hf O O O O Hf Hf Hf O O O Hf Hf O O O O O O O Hf Hf Hf Hf O O Hf Hf O O O O Hf O O Hf Hf O Hf O Hf O O O Hf O O O O O O Hf O O O O O B O O O B B O B B B O B O O O O O O B O", "tags": "01001011111001110110111010011010100000000111001001101010000100000110111021211212122221222112111221122222221111111222111112112112121212122222121111111111111111111111", "positions_angstrom": [[6.782, 2.084, 7.578], [8.348, 8.921, 10.776], [2.41, 1.189, 8.375], [6.141, 0.869, 5.338], [1.128, 7.087, 12.01], [6.708, 7.78, 6.607], [4.671, 7.645, 11.86], [9.567, 0.998, 11.974], [10.017, 5.528, 9.866], [4.874, 7.789, 10.25], [-0.009, 6.875, 13.158], [4.824, 8.987, 5.459], [7.979, 6.825, 7.025], [3.671, 0.69, 10.837], [4.432, 6.317, 9.782], [0.672, 6.461, 10.564], [10.348, 5.186, 8.26], [3.153, 10.423, 9.509], [7.98, 7.66, 9.839], [9.706, 1.882, 7.981], [0.544, 0.472, 12.388], [8.628, 9.231, 17.145], [8.633, 6.292, 10.389], [5.014, 4.557, 7.775], [5.257, 0.858, 11.265], [10.426, 5.354, 6.645], [1.465, 5.712, 6.193], [8.572, 3.872, 11.829], [1.927, 9.406, 9.5], [2.702, 5.34, 8.47], [9.737, 4.164, 10.7], [10.083, 3.88, 6.088], [9.125, 2.475, 12.452], [9.359, 0.531, 8.815], [7.016, 2.098, 5.965], [4.957, 0.007, 6.066], [5.346, 5.989, 5.517], [6.513, 0.741, 8.435], [1.21, 9.049, 8.098], [5.143, 7.518, 6.126], [9.977, 2.309, 6.434], [6.401, 7.748, 9.781], [8.514, 0.022, 12.726], [8.401, 4.936, 13.052], [9.336, 6.486, 6.149], [7.905, 10.429, 8.454], [4.29, 9.146, 9.58], [2.366, 6.455, 7.344], [0.948, 1.643, 6.099], [3.965, 1.837, 17.918], [6.047, 1.167, 9.891], [7.331, 5.355, 7.214], [7.51, 8.073, 13.058], [8.602, 1.874, 5.625], [4.476, 3.696, 10.103], [1.222, 7.476, 7.889], [6.362, 3.542, 5.565], [3.753, 7.246, 6.99], [2.174, 0.802, 6.779], [4.113, 6.308, 12.626], [5.979, 4.816, 6.495], [10.334, 9.829, 8.374], [5.356, 10.391, 7.664], [4.13, 4.898, 9.092], [1.809, 9.721, 6.751], [1.277, 8.714, 11.987], [5.477, 3.688, 11.413], [3.577, 0.885, 5.959], [9.445, 0.951, 10.361], [7.079, 3.786, 11.131], [7.54, 9.4, 12.132], [8.545, 7.534, 8.344], [7.732, 5.613, 22.031], [9.512, 2.173, 20.284], [2.48, 6.732, 22.328], [10.577, 4.856, 19.188], [2.489, 5.629, 16.714], [9.482, 1.481, 22.329], [5.937, 9.399, 19.718], [7.73, 8.139, 21.839], [8.194, 4.819, 19.17], [4.23, 4.149, 23.428], [4.222, 2.892, 21.845], [5.981, 8.105, 23.791], [2.48, 1.484, 22.329], [7.631, 7.317, 17.956], [5.982, 6.731, 22.323], [4.23, 9.398, 23.426], [2.483, 5.298, 23.858], [9.343, 6.704, 20.131], [0.571, 9.991, 18.187], [0.727, 8.139, 21.842], [7.662, 8.49, 19.767], [2.278, 0.457, 18.37], [4.234, 2.862, 19.723], [5.984, 5.297, 23.852], [0.729, 2.89, 21.847], [1.811, 9.803, 14.014], [4.092, 6.464, 16.087], [5.982, 1.481, 22.328], [9.481, 2.854, 23.8], [2.478, 8.105, 23.797], [5.981, 10.545, 23.854], [2.482, 10.547, 23.856], [4.23, 0.366, 22.036], [7.73, 2.889, 21.844], [5.76, 3.98, 19.003], [8.692, 6.712, 13.819], [7.641, 2.751, 19.63], [0.784, 2.946, 19.692], [4.223, 8.388, 19.626], [6.054, 10.094, 11.925], [8.13, 1.184, 15.67], [0.73, 9.394, 23.426], [7.731, 9.394, 23.425], [9.482, 10.544, 23.856], [2.58, 6.962, 20.145], [2.465, 1.665, 20.133], [6.101, 6.857, 20.2], [9.491, 0.549, 17.047], [9.317, 9.44, 20.039], [7.732, 0.364, 22.038], [1.913, 5.856, 18.575], [6.314, 5.829, 18.505], [9.48, 8.102, 23.794], [0.608, 8.614, 19.695], [2.482, 9.55, 19.89], [7.732, 4.147, 23.424], [5.943, 1.78, 20.236], [9.48, 5.296, 23.854], [5.943, 5.377, 16.441], [0.732, 4.146, 23.431], [2.616, 4.122, 19.474], [5.98, 2.857, 23.796], [3.818, 9.538, 17.839], [0.732, 0.363, 22.036], [0.733, 5.611, 22.038], [2.48, 2.856, 23.801], [9.483, 6.73, 22.324], [4.222, 8.141, 21.842], [8.216, 1.711, 18.157], [4.23, 5.615, 22.037], [2.504, 6.298, 12.361], [4.392, 6.323, 14.192], [3.437, 9.399, 16.532], [4.703, 3.4, 16.319], [0.319, 0.426, 15.528], [0.807, 1.963, 18.019], [4.824, 2.131, 16.868], [9.365, 5.493, 19.475], [0.668, 7.314, 18.254], [1.178, 9.823, 12.79], [1.493, 10.417, 15.189], [7.064, 1.893, 16.007], [7.054, 3.313, 15.908], [8.332, 7.939, 16.869], [4.927, 4.946, 12.241], [8.577, 7.22, 15.747], [5.854, 1.331, 16.493], [2.545, 10.449, 16.179], [3.722, 8.371, 15.765], [4.532, 6.873, 18.158], [5.929, 4.018, 16.154], [5.281, 2.227, 12.136]]}, "notes_on_the_results": {"known_limit": "The melt's height was fixed by an assumed volume for each oxide, mostly near its crystal's, so the added thickness largely repeats that input, and says little about which volumes suit a glass. Also, the blank's own HfO₂ opens about two Si–O–Si bridges a cell, and leaves about four more oxygens on one Si, so a gain in bridges against the blank needn't mean that a layer makes any. "}, "run_times": ["melt and quench of 2 cells with the learned potential PET-MAD, 64 runs (164 atoms): 2,351 to 4,803 s each on 4 vCPUs (AMD EPYC, Intel Xeon).", "r²SCAN relaxation, 128 runs (164 atoms): 96 to 655 s each on 16 vCPUs (AMD EPYC, Intel Xeon).", "HSE06 single point, 4 runs (164 atoms): 414 to 902 s each on 16 vCPUs (AMD EPYC, Intel Xeon)."]}